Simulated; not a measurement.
{"formula": "C14H14Cl2N2O4", "space_group": "P-1", "property": "band gap", "method": {"name": "HSE06, without phonons or spin–orbit coupling, but for the values that name the coupling", "program": "dft", "known_error": "In our tests on crystals of molecules or rare-gas atoms, HSE06's gap was 2 to 4.6 eV narrower than our G₀W₀'s and 3.8 narrower than one measured band gap, though 0.3 above one edge of absorption."}, "notes": ["Coordinates of k are in the reciprocal axes of the conventional cell."], "caution": "The crystal's structure or ground state is in some doubt; see the notes after the results.", "structure": {"cell": {"a": 4.746, "b": 9.518, "c": 16.595, "alpha": 105.3, "beta": 96.33, "gamma": 92.22}, "sites": [["C", "2i", 0.0135, 0.1938, 0.3446], ["C", "2i", 0.0154, 0.8705, 0.8803], ["C", "2i", 0.0554, 0.2823, 0.496], ["C", "2i", 0.0165, 0.6956, 0.255], ["C", "2i", 0.1362, 0.2919, 0.4194], ["C", "2i", 0.1475, 0.2195, 0.2708], ["C", "2i", 0.1517, 0.8256, 0.5041], ["C", "2i", 0.1935, 0.9135, 0.6557], ["C", "2i", 0.2286, 0.6075, 0.2912], ["C", "2i", 0.2766, 0.9224, 0.5793], ["C", "2i", 0.3041, 0.3727, 0.3073], ["C", "2i", 0.3552, 0.3954, 0.4025], ["C", "2i", 0.4052, 0.7494, 0.9419], ["C", "2i", 0.4503, 0.245, 0.971], ["H", "2i", -0.1206, 0.6259, 0.2012], ["H", "2i", 0.1167, 0.2529, 0.6976], ["H", "2i", 0.1537, 0.3565, 0.5548], ["H", "2i", 0.1992, 0.7163, 0.8015], ["H", "2i", 0.1861, 0.9201, 1.0041], ["H", "2i", 0.218, 0.8344, 0.445], ["H", "2i", 0.2876, 0.9896, 0.7143], ["H", "2i", 0.3054, 0.1401, 0.2527], ["H", "2i", 0.339, 0.5094, 0.4361], ["H", "2i", 0.3468, 0.1367, 0.9404], ["H", "2i", 0.4384, 1.0054, 0.5785], ["H", "2i", 0.3902, 0.7326, 0.0675], ["H", "2i", 0.497, 0.3862, 0.2795], ["H", "2i", 0.4294, 0.6329, 0.5799], ["O", "2i", 0.1097, 0.4749, 0.2853], ["O", "2i", 0.1705, 0.0424, 0.103], ["O", "2i", 0.4537, 0.6619, 0.8775], ["O", "2i", 0.5301, 0.3511, 0.6782], ["N", "2i", 0.0508, 0.7911, 0.8031], ["N", "2i", 0.211, 0.853, 0.9457], ["Cl", "2i", 0.1929, 0.3747, 0.9741], ["Cl", "2i", 0.1906, 0.8348, 0.2215]], "relaxed_in": "r²SCAN+rVV10", "starting_structure": "a measured one from the Crystallography Open Database"}, "values": {"band_gap_eV": 4.92, "gap_type": "direct", "valence_top_at": "zone-boundary point k = (0.5, 0, −0.5)", "conduction_bottom_at": "zone-boundary point k = (0.5, 0, −0.5)", "least_direct_gap_eV": 4.92, "band_gap_with_spin_orbit_eV": 4.92}, "ground_state": {"method": "r²SCAN+rVV10", "program": "dft", "energy_above_hull_meV_per_atom": 246, "band_gap_eV": 4.1, "magnetic_order": "none"}, "notes_on_the_results": {"notes": ["The valence bands are as high at the zone-boundary point k = (0.5, 0, 0), to within 0.01 eV.", "The conduction bands are as low at a point near k = (0.42, 0.23, −0.68), to within 0.01 eV.", "Spin–orbit coupling doesn't change the gap in r²SCAN on this structure, and so is taken not to change HSE06's.", "The remaining notes are on the crystal's structure and ground state.", "The crystal's relaxation moved far from the starting structure.", "Its volume ends 7% smaller than in the measured structure from which it began. The calculation leaves out thermal and zero-point expansion."]}, "run_times": {"this_property": ["HSE06 single point with band energies (72 atoms, 8 k-points, bands at 5 k-points): 28 s on 32 vCPUs (AMD EPYC).", "r²SCAN single point, 2 runs (72 atoms): 11 s (20 k-points) and 22 s (56 k-points) on 16 vCPUs (AMD EPYC).", "r²SCAN single point with band energies, 2 runs (72 atoms, 20 k-points): 24 s (bands at 29 k-points) and 27 s (bands at 54 k-points) on 16 vCPUs.", "r²SCAN+SOC single point with band energies (72 atoms, 20 k-points, with a search for the band edges over many further k-points): 34 s on 16 vCPUs (AMD EPYC).", "Together these used 46 vCPU-minutes.", "Of these, the runs added for a study of the band edges with spin–orbit coupling (methods run: r²SCAN, r²SCAN+SOC) used 31 vCPU-minutes.", "A calculation may also rest on runs that weren't added for it."]}}